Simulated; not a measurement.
{"formula": "Nb4P3", "space_group": "Cmcm", "property": "electric field gradients and quadrupole couplings", "method": {"name": "r²SCAN", "program": "dft", "known_error": "In our tests on 74 crystals, 83 quadrupole couplings of various elements lay typically 10% from the measured ones, and within 25% four times in five, though small ones can be far off."}, "notes": ["The gradients are for atoms at rest. Vzz is the tensor's principal value of largest size. A coupling is the size of eQVzz/h, for the isotope's tabulated quadrupole moment Q (Stone, IAEA, INDC(NDS)-0833, 2021). A site's number counts its element's sites in the structure's order."], "caution": "Some of these results are doubtful; see the notes after them.", "values": {"sites": {"Nb1": {"Vzz_1e21_V_per_m2": 5.32, "asymmetry": 0.82, "Vzz_axis": "at 66° to its shortest bond (to P)", "isotope": "93Nb", "quadrupole_coupling_size_MHz": 41.1, "highest_NQR_line_MHz": 6.46}, "Nb2": {"Vzz_1e21_V_per_m2": -6.25, "asymmetry": 0.18, "Vzz_axis": "along c", "isotope": "93Nb", "quadrupole_coupling_size_MHz": 48.4, "highest_NQR_line_MHz": 8.04}, "Nb3": {"Vzz_1e21_V_per_m2": -5.7, "asymmetry": 0.2, "Vzz_axis": "at 24° to its shortest bond (to P)", "isotope": "93Nb", "quadrupole_coupling_size_MHz": 44.1, "highest_NQR_line_MHz": 7.32}, "Nb4": {"Vzz_1e21_V_per_m2": -5.47, "asymmetry": 0.08, "Vzz_axis": "along b", "isotope": "93Nb", "quadrupole_coupling_size_MHz": 42.3, "highest_NQR_line_MHz": 7.05}, "Nb5": {"Vzz_1e21_V_per_m2": 6.99, "asymmetry": 0.87, "Vzz_axis": "along a", "isotope": "93Nb", "quadrupole_coupling_size_MHz": 54.1, "highest_NQR_line_MHz": 8.43}, "P1": {"Vzz_1e21_V_per_m2": -3.88, "asymmetry": 0.2}, "P2": {"Vzz_1e21_V_per_m2": 0.59, "asymmetry": 0.98}, "P3": {"Vzz_1e21_V_per_m2": -0.63, "asymmetry": 0.72}, "P4": {"Vzz_1e21_V_per_m2": 0.74, "asymmetry": 0.45}}}, "structure": {"cell": {"a": 3.449, "b": 14.185, "c": 18.37}, "sites": [["Nb", "4a", 0, 0, 0], ["Nb", "4c", 0, 0.0589, 0.25], ["Nb", "8f", 0, 0.2623, 0.1611], ["Nb", "8f", 0, 0.3317, 0.5292], ["Nb", "8f", 0, 0.4658, 0.1215], ["P", "4c", 0, 0.4177, 0.25], ["P", "4c", 0, 0.6957, 0.25], ["P", "8f", 0, 0.0977, 0.1176], ["P", "8f", 0, 0.1575, 0.5762]], "relaxed_in": "r²SCAN", "starting_structure": "a guess, made by putting other elements into another crystal's structure, and relaxing or resizing it with learned potentials"}, "ground_state": {"method": "r²SCAN", "program": "dft", "energy_above_hull_meV_per_atom": 22, "magnetic_order": "none"}, "notes_on_the_results": {"notes": ["By Löwdin's projections, Nb2's d orbitals hold 4.41 electrons, and dxy + dx²−y² − (dxz + dyz)/2 − dz² is −0.17, with z along the axis of Vzz; Nb3's d orbitals hold 4.37 electrons, and dxy + dx²−y² − (dxz + dyz)/2 − dz² is −0.11, with z along the axis of Vzz; Nb5's d orbitals hold 4.41 electrons, and dxy + dx²−y² − (dxz + dyz)/2 − dz² is +0.14, with z along the axis of Vzz. These counts move charge from anions to cations, so they compare only between sites with like neighbours, and to about 0.03 electron. A positive imbalance makes Vzz more positive, but uneven p orbitals, which aren't counted, often outweigh it.", "At P1, P2, P3 and P4, a coarser mesh of k-points may change the gradient by up to a quarter, or by 0.04 × 10²¹ V/m² where it is small.", "Where the asymmetry is near 1, Vzz's sign and axis say little."]}, "run_times": {"this_property": ["r²SCAN single point with electric field gradients, 2 runs (28 atoms): 43 s (324 k-points) and 44 s (160 k-points) on 16 vCPUs (Intel Xeon).", "r²SCAN single point (28 atoms, 216 k-points): 64 s on 16 vCPUs (Intel Xeon).", "Together these used 40 vCPU-minutes."]}}